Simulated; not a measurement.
{"formula": "Ti3Sn7O20", "space_group": "Cmmm", "property": "point defect", "of": {"defect": "Ti vacancy", "site": ["Ti", "2a", 0, 0, 0]}, "method": {"name": "HSE06 supercell at one k-point, with the atoms held where r²SCAN left them after a search in PBEsol, and corrected for its size", "program": "VASP 6.6.1, with our DFT code for the band gap and the permittivities, and pydefect 0.10.1 for the correction", "known_error": "This sort of defect wasn't checked systematically, but donors' levels deeper than 0.1 eV were 0.3 eV from measured ones on average, and anion vacancies' 0.5 eV; it binds localised holes less deeply than our study in r²SCAN, by up to 2 eV in the widest gaps."}, "notes": ["Only the nearest neighbours are listed, so longer bonds may be left out.", "The remaining notes are on the crystal's structure and ground state.", "The gap in r²SCAN is typically 20 to 30% too narrow, by our tests."], "caution": "Some of these results are doubtful; see the notes after them.", "values": {"host_band_gap_eV": 3.7, "stable_charges": [2, 1, 0, -1, -3, -4], "further_charges_may_be_stable": true, "transition_levels": [{"charges": "+2/+1", "above_valence_band_eV": 0.01, "below_conduction_band_eV": 3.69}, {"charges": "+1/0", "above_valence_band_eV": 0.96, "below_conduction_band_eV": 2.75}, {"charges": "0/-1", "above_valence_band_eV": 1.75, "below_conduction_band_eV": 1.95}, {"charges": "-1/-3", "above_valence_band_eV": 1.78, "below_conduction_band_eV": 1.93}, {"charges": "-3/-4", "above_valence_band_eV": 1.85, "below_conduction_band_eV": 1.86}]}, "structure": {"cell": {"a": 6.657, "b": 6.662, "c": 15.678}, "sites": [["Ti", "2a", 0, 0, 0], ["Ti", "4l", 0, 0.5, 0.2995], ["Sn", "2c", 0.5, 0, 0.5], ["Sn", "4k", 0, 0, 0.1993], ["Sn", "4k", 0, 0, 0.3975], ["Sn", "4l", 0, 0.5, 0.0995], ["O", "4h", 0.1942, 0, 0.5], ["O", "4i", 0, 0.2972, 0], ["O", "8n", 0, 0.3088, 0.2032], ["O", "8n", 0, 0.3092, 0.3955], ["O", "8o", 0.1912, 0, 0.0959], ["O", "8o", 0.2029, 0, 0.2987]], "relaxed_in": "r²SCAN", "starting_structure": "a calculated one from the Materials Project"}, "ground_state": {"method": "r²SCAN", "program": "our DFT code", "energy_above_hull_meV_per_atom": 30, "magnetic_order": "none"}, "notes_on_the_results": {"notes": ["Charges from +2 to −4 were calculated, in a supercell of 120 atoms whose images lie 9.4 Å apart. There, at one mean-value k-point, away from Γ, VASP relaxed 50 defect structures with PBEsol, and then, with r²SCAN, the best at each charge that the defect held. A relaxation stops, often at its first step in the second functional, once it is predicted to gain under 4 meV more in the first or 8 meV in the second, and that gain is counted. One that runs out of steps may have up to 50 meV left. The size correction (after Kumagai and Oba) uses a static permittivity of 20 to 23 by axis. Of two sites it is on the one that is lowest at a charge of −4, by 0.19 eV in PBEsol. Its other charges were started only there, and on another site its levels may differ.", "VASP then ran HSE06 on eight of the defect's structures and on the perfect cell, with the atoms held. Those are the states that were stable in r²SCAN or might become so, and the hybrid hasn't tested any other charge. The valence-band top is the perfect cell's highest level, moved by r²SCAN's step from its k-point to the true top, and the gap of 3.7 eV is HSE06's by our DFT code. These values leave out spin–orbit coupling, which hardly changes the ground state's gap.", "As the Fermi level rises through the gap, the defect's charge goes from +2 to +1, then 0, then −1, then −3, then −4. (+2/+1) lies 0.01 eV above the valence-band top and 3.69 eV below the conduction-band bottom. (+1/0) lies 0.96 eV above the valence-band top and 2.75 eV below the conduction-band bottom. (0/−1) lies 1.75 eV above the valence-band top and 1.95 eV below the conduction-band bottom. (−1/−3) lies 1.78 eV above the valence-band top and 1.93 eV below the conduction-band bottom. It takes more than one electron at once (negative U), and there the charge −2 lies 0.35 eV higher. (−3/−4) lies 1.85 eV above the valence-band top and 1.86 eV below the conduction-band bottom.", "Counting from the valence-band top, the study from r²SCAN's energies, in the same gap, has (+2/+1) at 0.22 eV; (+1/0) at 1.25 eV; (0/−3) at 1.64 eV; (−3/−4) at 1.91 eV. That study's energy at a charge of −3 isn't plain r²SCAN's, whose self-interaction tends to spread a carrier. The trapped hole's energy is taken from its orbital, as calculated in the same structure without that carrier.", "At a charge of −4, its 6 nearest O (at first 1.97 Å away) move about 0.15 Å outwards. At a charge of −3, with one unpaired electron and 82% of the atoms' spin on one O, its 6 nearest O (at first 1.97 Å away) move about 0.15 Å outwards. At a charge of −1, with one unpaired electron and 89% of the atoms' spin on two O, one O atom nearby moves 1.2 Å, and then has 1 O at 1.35 Å. At a charge of 0, one O atom nearby moves 1.9 Å, into the empty site, and then has 2 O at 1.45 to 1.51 Å. At a charge of +1, with one unpaired electron and 80% of the atoms' spin on three O, one O atom nearby moves 1.9 Å, into the empty site, and then has 2 O at 1.41 Å.", "At a charge of +1, HSE06 leaves a force of 2.6 eV/Å, net of any in the perfect cell, on an atom, so that state might gain up to some tenths of an eV by relaxing. With self-interaction taken out, the study in r²SCAN traps a hole 1.91 eV from the valence-band top, at a charge of −3. Methods can differ by half an eV or more on such a carrier, even on one structure.", "At a charge of −2 or above, the vacancy's holes can bond the anions around it in many ways. So further starting structures brought those anions together, or moved one towards the empty site. The most promising new structures, if any, were also relaxed in r²SCAN, and count where it finds them clearly lower. A still lower one isn't ruled out. That near the valence-band top, and at so high a charge, (+2/+1) may not lie in the gap at all, given the error of the correction for the cell's size.", "The study in r²SCAN has these doubts, which the hybrid hasn't tested. With the Fermi level at the conduction-band bottom, Sn on Ti's site and a distant vacancy of Sn together cost 2.8 eV less, so there this vacancy may turn into such a pair.", "In the study in r²SCAN, the last hole at a charge of +2 is bound hardly more deeply, if at all, than one that traps itself in the perfect crystal, which gains 0.29 eV with its self-interaction avoided. So it may belong or pass to the host, and that charge may not be stable. In such a compound of Ti, HSE06's gap may be too wide as well as too narrow, and the levels' depths err with it."]}, "run_times": {"this_property": ["Our DFT code, r²SCAN single point (30 atoms, 32 k-points): 15 s on 4 vCPUs (Intel Xeon 6975P-C).", "Our DFT code, HSE06 single point with band energies (30 atoms, 36 k-points, bands at 2 k-points): 78 s on 16 vCPUs (AMD EPYC 9R45).", "Our DFT code, r²SCAN single point with band energies (30 atoms, 50 k-points, bands at 4 k-points): 11 s on 4 vCPUs (AMD EPYC 9R45).", "Our DFT code, r²SCAN DFPT Γ-point phonons, permittivity and Born charges with their ground state (30 atoms, 50 k-points, further k-points of its own for the field's response): 5.3 min on 4 vCPUs (AMD EPYC 9R45).", "pydefect, finite-size charge corrections, 56 runs: 2 to 8 s each on 4 vCPUs, summing to 2.7 min.", "Its runs, timed or not, include those on the perfect crystal, and the semilocal search for the defect's structures."]}}